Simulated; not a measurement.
{"formula": "La2Au3Al", "space_group": "Pmm2", "property": "orbital make-up of the electronic states", "method": {"name": "r²SCAN, with Löwdin's projections of the states", "program": "our DFT code", "known_error": "In our tests on 61 crystals, our DFT code and VASP agreed within 0.05 eV on a centre and 1 point on a share nine times in ten, but another choice of orbitals often changes a share by 10 to 60% of itself, and typically moves a centre by 0.1 eV, or by 0.3 for an early metal's d and 0.7 for a metal's p."}, "notes": ["Our DFT code projects the states on free atoms' orbitals, made orthogonal by Löwdin's method, and our own script averages over energy, so counts and shares are approximate.", "A shell's centre is the mean energy of the middle 80% of its filled states, over all its element's atoms, and its marks are the means around their 10% and 90% points. Its count includes its share of the bonds, so a formally empty shell has one too.", "Energies are from the Fermi level, and states are counted down to −12 eV, or −17 for La 5d and Al 3p. A shell may have gaps between its marks, so its centre is a mean and needn't be a level. Weight in a distant band can pull a mark far out, and the centre too.", "Densities of states are of both spins, and are converged to about 5%, except beside narrow peaks and in dips. Those at the Fermi level are averaged over about 0.1 eV, so beside a steep edge they take in its tail.", "The rest of the states lies in shells that aren't named, such as most elements' outer s, or in no orbital, as between the atoms. Most metals' empty p shells aren't projected on, so their neighbours' counts and shares take in part of that weight.", "The d shell of La is wide enough to take in part of the neighbours' states, so its weight in the filled states and at the Fermi level can be too high.", "The f shell of La is empty in the free atom, so its count is mixed in from other states, and its weight in the filled states and at the Fermi level depends much on the projection.", "These states are calculated without spin–orbit coupling, which would split Au 5d."], "structure": {"cell": {"a": 3.825, "b": 4.624, "c": 8.198}, "sites": [["La", "1a", 0, 0, 0], ["La", "1b", 0, 0.5, 0.4784], ["Au", "1c", 0.5, 0, 0.331], ["Au", "1c", 0.5, 0, 0.6745], ["Au", "1d", 0.5, 0.5, 0.1308], ["Al", "1d", 0.5, 0.5, 0.8127]], "relaxed_in": "r²SCAN", "starting_structure": "a calculated one from the Open Quantum Materials Database"}, "values": {"filled_shells": {"La 5d": {"electrons_per_atom": 2.2, "centre_eV": -2.64, "lower_mark_eV": -6.1, "upper_mark_eV": -0.3}, "La 4f": {"electrons_per_atom": 0.2, "centre_eV": -2.08, "lower_mark_eV": -5.5, "upper_mark_eV": -0.2}, "Au 5d": {"electrons_per_atom": 9.6, "centre_eV": -4.94, "lower_mark_eV": -6.0, "upper_mark_eV": -3.8}, "Al 3p": {"electrons_per_atom": 2.3, "centre_eV": -2.29, "lower_mark_eV": -5.7, "upper_mark_eV": -0.3}}, "states_at_the_fermi_level_per_eV_per_atom": 0.64, "mean_states_per_eV_per_atom_in_ranges_from_the_fermi_level": {"−1.5 to 0 eV": 0.5, "−0.3 to 0 eV": 0.61, "0 to 0.3 eV": 0.69, "0 to 1.5 eV": 0.72}, "shares_at_the_fermi_level_percent": {"La 5d": 49, "Al 3p": 16, "La 4f": 6, "Au 5d": 5, "the rest": 24}, "states_at_the_fermi_level_per_eV_per_atom_of_its_element": {"La 5d": 0.94, "La 4f": 0.12, "Au 5d": 0.06, "Al 3p": 0.62}}, "ground_state": {"method": "r²SCAN", "program": "our DFT code", "energy_above_hull_meV_per_atom": 8, "magnetic_order": "none"}, "notes_on_the_results": {"notes": ["Within 1.5 eV of the Fermi level the density of states, per eV and atom and averaged over about 0.1 eV, is highest (0.90) at the upper end of that range. Within 1.5 eV of the Fermi level it is lowest (0.20) at the lower end of that range."]}, "run_times": {"this_property": ["Our DFT code, r²SCAN single point with density of states (6 atoms, 360 k-points, 1,904-point k-mesh for the density of states): 34 s on 16 vCPUs (AMD EPYC)."]}}